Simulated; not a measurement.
{"formula": "Mn5Ru6Ge", "space_group": "Cmmm", "property": "magnetocrystalline anisotropy and orbital moments", "method": {"name": "r²SCAN with spin–orbit coupling, in the projected form, by second variation, summed by tetrahedra", "program": "dft", "known_error": "On 20 ferromagnetic metals in our tests, given their measured structures and orders, it had the measured easy direction for 16 and the anisotropy constant within a factor of two for 10, but another order can reverse its sign. r²SCAN has no unique form for spins that can tilt. On 60 random magnets with small cells, in the DFT code but with smearing, older PAW data and coarser k-meshes, the spin–orbit part in its multicollinear form, which we trust less, differed from the projected form's by a median of 21%, and had the other sign for 6. In the projected form, second variation came within 10% of self-consistent runs for 56 of the 58 of those that had both."}, "notes": ["These values belong to the calculated collinear order, which may well not be the real one, and another order would have others.", "The anisotropy is for 0 K, and includes the dipolar energy. We haven't tested the orbital moments against measurements.", "An element's sites are numbered as they come in the structure.", "The remaining notes are on the crystal's structure and ground state.", "r²SCAN can give a metal moments that are too large, or that the real one lacks, and can choose the wrong order.", "r²SCAN's large moments on Mn made several metals' volumes over 5% too large in our tests."], "caution": "Some of these results are doubtful; see the notes after them.", "values": {"anisotropy_constant_MJ_per_m3": 0.03, "anisotropy_energy_meV_per_magnetic_atom": 0.0061, "easy_axis": "b", "hard_axis": "c", "direction_is_clear_of_the_k_point_error": false, "spin_magnetisation_T": 1.11, "orbital_moments_μB": {"spins along b": {"Mn1": 0.028, "Mn2": 0.025, "Mn3": 0.026, "Ru1": 0.043, "Ru2": 0.049}, "spins along a": {"Mn1": 0.027, "Mn2": 0.026, "Mn3": 0.029, "Ru1": 0.045, "Ru2": 0.047}}}, "structure": {"cell": {"a": 4.233, "b": 12.693, "c": 5.981}, "sites": [["Mn", "2a", 0, 0, 0], ["Mn", "4i", 0, 0.3323, 0], ["Mn", "4j", 0, 0.3318, 0.5], ["Ru", "4l", 0, 0.5, 0.2499], ["Ru", "8n", 0, 0.1657, 0.25], ["Ge", "2d", 0, 0, 0.5]], "relaxed_in": "r²SCAN", "starting_structure": "a calculated one from the Alexandria database"}, "ground_state": {"method": "r²SCAN", "program": "dft", "energy_above_hull_meV_per_atom": 4, "magnetic_order": "ferromagnetic"}, "notes_on_the_results": {"notes": ["Spin–orbit coupling is added to the collinear state by second variation. In r²SCAN the spin moments within atomic spheres are Mn1 3.25, Mn2 3.41, Mn3 3.44, Ru1 −0.34, Ru2 −0.23 μB. The magnetic atoms are taken to be those of Mn1, Mn2 and Mn3.", "The easiest direction comes out as b. Spins along a cost 0.0061 meV per magnetic atom more, and along c, the hardest, 0.0117. The barrier between the first two is K = 0.030 MJ/m³, to within about 0.063 from the k-points and how they are summed. K is too near its error, so which direction is easier isn't settled.", "In meV per magnetic atom, the energy along a less that along b is made of −0.0014 from spin–orbit coupling in second variation with smearing, +0.0139 from removing the smearing and −0.0064 from the dipolar fields between the atoms (without a sample's shape). Half the change in each element's spin–orbit energy is Mn +0.0121, Ru −0.0209, Ge +0.0027. That splits what two elements cause together equally between them, and would add up to the first part if second order were exact. Here the shares add up to −0.0062, which is far from it, so they are at best a rough guide to which element causes the anisotropy.", "Orbital moments are means over a site's atoms, projected on orthogonalised (Löwdin) atomic orbitals, in second variation, and positive where parallel to the atom's spin.", "The anisotropy field 2|K|/M would be 0.068 T and the hardness 0.18, but no field, magnetic hardness or energy product is given as a value, since K's sign isn't settled.", "The elements' parts nearly cancel, so second variation may be far off a self-consistent result.", "The dipolar part is summed over the spin density of the run without spin–orbit coupling. It leaves out each atom's field on itself, taking an atom to be all the points that lie nearest to it.", "In its projected form, r²SCAN sees the spin density only along the direction that is being tested, so a tilt of the spins away from that direction has no exchange field.", "By the DFT code's own check, second variation's spin–orbit part may be off even in sign, through terms of higher order in the coupling or too coarse a k-mesh.", "The finest k-mesh has 2,400 points. The directions' energies are summed on it by tetrahedra, which have no smearing but converge more slowly with the k-mesh. The density, the spin and orbital moments and the elements' shares have a Gaussian smearing of 0.1 eV. The PAW data and the cutoff, of 528 eV, are the defaults of the DFT code."]}, "run_times": {"this_property": ["r²SCAN single point (12 atoms, 300 k-points, spin-polarised): 21 s on 8 vCPUs (Intel Xeon).", "NumPy and SciPy, dipolar sum over the spin density: 5 s on 8 vCPUs (Intel Xeon).", "r²SCAN single point with force-theorem magnetic anisotropy, continued from the converged state (12 atoms, 300 k-points, 2,400-point k-mesh for the non-self-consistent bands, spin-polarised): 4.4 min on 8 vCPUs (Intel Xeon).", "Together these used 39 vCPU-minutes."]}}